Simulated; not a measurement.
{"title": "On α-PdCl₂(110), one Pd atom takes 2 C₂H₅ in exchange for the surface's halide", "sort": "ligand exchange", "process": "A model of a step in thermal atomic layer etching. Materials and reagents are varied systematically, so this pair needn't be a known or workable etch.", "surface": "α-PdCl₂(110). The reacting atom is one of the top Pd atoms, chosen for its low coordination. It starts with 4 Cl as neighbours, of which no Cl is terminal.", "notation": "Each energy is that of its equation's right side less the left, so it's negative where energy is released. What isn't in square brackets is a gas.", "series": [{"series": "On chlorides, heavier halides and chlorinated surfaces, a metal atom takes 2 C₂H₅ in exchange for the surface's halide", "what_changes": "the surface", "here": "α-PdCl₂(110)"}, {"series": "On α-PdCl₂(110), one Pd atom takes 2 of an anionic ligand in exchange for the surface's halide", "what_changes": "the ligand", "here": "C₂H₅"}, {"series": "On α-PdCl₂(110), one Pd atom takes one C₂H₅ after another", "what_changes": "their number", "here": 2}, {"series": "On chlorides, heavier halides and chlorinated surfaces, a metal atom takes as many C₂H₅ as its valence", "what_changes": "the surface", "here": "α-PdCl₂(110)"}], "method": {"slab": "The slab was cut from the crystal, at r²SCAN+rVV10's lattice, as a stoichiometric and nonpolar one whose ending the learned potential PET-MAD chose. Both its sides were relaxed in r²SCAN+rVV10 before its lowest atoms were held. For this record DFT relaxed all but the 20 held atoms of the slab's 72 (Pd₂₄Cl₄₈), in a periodic cell of 13.30 by 13.30 Å at 61° (1.55 nm²) that is 30 Å high.", "dft": "Plane-wave PAW DFT in our DFT code, with a cutoff of 570 eV (around which the plane waves fade out), a 2×2 mesh of k-points shifted from Γ by 0.5 and 0.5 of a step, Gaussian smearing of 0.02 eV and a dipole correction. Each gas is one molecule in a box, at the same cutoff. Structures were converged on r²SCAN+rVV10's own forces, to 0.03 eV/Å unless a doubt says otherwise, by our optimiser, in which a learned potential only chooses the next point. Each energy is then a single point with a search for lower electronic states, magnetic ones included. The values in HSE06-D3(BJ), rev-vdW-DF2 and RPBE are such single points on r²SCAN+rVV10's structures, and not those methods' own minima or saddles. RPBE has no dispersion term, so can put a state that dispersion binds, as it does a large adsorbed molecule, far too high.", "search": "Each changed surface was searched with the potential PET-MAD-S 1.6, learned from r²SCAN without spin, with D3(BJ) added, in 144 to 624 relaxations from random starts, short hot dynamics, ligands placed anew and hops of anions. Only forms in which every ligand is whole and bonded to the reacting atom, and no other metal atom has moved by over 1.6 Å, were counted. Those counts include a deeper search, from new starts and with more moves of anions, for the surface with 2 C₂H₅ on its Pd atom and 2 Cl fewer and the surface without its Pd atom and 2 Cl. The vacancy was also searched without the limit on moves. Molecules' shapes and spins were searched with the learned potential OrbMol-v2. DFT relaxed the lowest one or few of each, and its own lowest is given. A lower form may exist.", "crystal": "The bulk crystal is PdCl₂ in the space group Pnnm, relaxed in r²SCAN+rVV10, with a 6×2×6 mesh of k-points."}, "known_errors": ["This sort missed our check against the temperatures at which chlorosilanes and TiCl₄ begin to etch fluoride powders, which tests only an order. Over 17 cases, the energy of an atom's whole removal from one flat face in r²SCAN+rVV10 put 28 of 38 like pairs (74%) in the measured order, where the mark was 75% and chance gives 50%. Those cases rest on seven slabs, and no other ligand or sort of surface was tested.", "A search with twice the effort and another seed led DFT to a form of one of the changed surfaces over 0.1 eV lower in 11 of 46 repeated cases (by up to 1.33 eV). Those repeats were made without any deeper search. On halides, slabs with 1.5 to 2.1 times the atoms changed 12 cases' energies by 0.076 eV on average (2.1% of their mean size), and by at most 0.22. VASP, on the same structures and where it found the same total moments, changed 26 cases' energies by 0.035 eV on average (1.3% of their mean size), and by at most 0.18. A finer k-mesh changed 24 cases' energies by 0.007 eV on average (0.2% of their mean size), and by at most 0.08.", "With two or more ligands on the atom, one search alone can miss a far lower form. ", "Molecules and crystals passed our check of the changes between like cases, against measured or tabulated enthalpies, which include the vibrations that these energies lack. r²SCAN+rVV10's mean errors, with their shares of the enthalpies' mean size, were 0.17 eV (5%) for 19 sublimations of halides, 0.10 eV (9%) for 13 gaseous dimers and adducts, 0.31 eV (33%) for 9 gas reactions that each exchange two to four F for Cl (half of it from InF₃ alone) and 0.33 eV (35%) for 4 reactions that form gaseous acetylacetonates. In the first two groups its values mostly lie above the enthalpies. On r²SCAN+rVV10's structures the four shares were 4, 8, 50 and 52% in HSE06-D3(BJ); 11, 10, 39 and 46% in rev-vdW-DF2; 43, 42, 41 and 53% in RPBE; 4, 5, 35 and 24% in ωB97M-V.", "Energies are electronic ones, extrapolated to no smearing, with no zero-point, thermal or entropy terms and no spin–orbit coupling. They hold for this slab and coverage, and the slab's size wasn't varied for this case.", "These are differences between minima. No barrier was calculated, nor any decomposition of the ligands, and each gas is the one written molecule, though some would condense or form larger ones."], "values": [{"quantity": "energy to take up the last ligand from its acid", "definition": "[the surface with 1 C₂H₅ on its Pd atom and 1 Cl fewer] + C₂H₆ → [the surface with 2 C₂H₅ on its Pd atom and 2 Cl fewer] + HCl", "eV": {"r²SCAN+rVV10": 1.33, "HSE06-D3(BJ)": 1.36, "rev-vdW-DF2": 1.3, "RPBE": 1.6}, "agreement": "The 3 methods with dispersion agree on the sign, and span 0.06 eV, or 5% of r²SCAN+rVV10's value. RPBE, without dispersion, has the same sign as r²SCAN+rVV10."}, {"quantity": "energy for the atom to leave with its ligands", "definition": "[the surface with 2 C₂H₅ on its Pd atom and 2 Cl fewer] → [the surface without its Pd atom and 2 Cl] + Pd(C₂H₅)₂", "eV": {"r²SCAN+rVV10": 3.62, "HSE06-D3(BJ)": 3.83, "rev-vdW-DF2": 2.91, "RPBE": 0.37}, "agreement": "The 3 methods with dispersion agree on the sign, and span 0.92 eV, or 25% of r²SCAN+rVV10's value. RPBE, without dispersion, has the same sign as r²SCAN+rVV10."}, {"quantity": "energy for the atom to leave as its plain halide", "definition": "[the starting surface] → [the surface without its Pd atom and 2 Cl] + PdCl₂", "eV": {"r²SCAN+rVV10": 5.25, "HSE06-D3(BJ)": 5.58, "rev-vdW-DF2": 4.62, "RPBE": 2.37}, "agreement": "The 3 methods with dispersion agree on the sign, and span 0.96 eV, or 18% of r²SCAN+rVV10's value. RPBE, without dispersion, has the same sign as r²SCAN+rVV10."}, {"quantity": "energy of the whole removal from this site", "definition": "[the starting surface] + 2 C₂H₆ → [the surface without its Pd atom and 2 Cl] + Pd(C₂H₅)₂ + 2 HCl", "eV": {"r²SCAN+rVV10": 6.58, "HSE06-D3(BJ)": 6.88, "rev-vdW-DF2": 5.81, "RPBE": 3.85}, "agreement": "The 3 methods with dispersion agree on the sign, and span 1.07 eV, or 16% of r²SCAN+rVV10's value. RPBE, without dispersion, has the same sign as r²SCAN+rVV10."}, {"quantity": "energy of the vacancy's healing", "definition": "[the surface without its Pd atom and 2 Cl] → [the surface without its Pd atom and 2 Cl, with its other metal atoms free to change sites]", "eV": {"r²SCAN+rVV10": -1.26, "HSE06-D3(BJ)": -1.17, "rev-vdW-DF2": -1.23, "RPBE": -1.37}, "agreement": "The 3 methods with dispersion agree on the sign, and span 0.09 eV, or 7% of r²SCAN+rVV10's value. RPBE, without dispersion, has the same sign as r²SCAN+rVV10."}, {"quantity": "energy of the whole removal from the bulk crystal", "definition": "[one Pd atom's share of the bulk crystal] + 2 C₂H₆ → Pd(C₂H₅)₂ + 2 HCl", "eV": {"r²SCAN+rVV10": 4.28, "HSE06-D3(BJ)": 4.34, "rev-vdW-DF2": 3.88, "RPBE": 2.95}, "agreement": "The 3 methods with dispersion agree on the sign, and span 0.46 eV, or 11% of r²SCAN+rVV10's value. RPBE, without dispersion, has the same sign as r²SCAN+rVV10."}], "notes": ["In the search for the surface with 2 C₂H₅ on its Pd atom and 2 Cl fewer, the learned potential met a form 0.51 eV below its own lowest, in which a ligand was no longer bonded to the reacting atom, and which DFT didn't calculate. That form was passed over, so the state may be metastable.", "With 2 C₂H₅, a ligand is mainly bonded to a neighbouring Pd atom.", "For PdCl₂, a form whose total moment is 2 μB smaller lies only 0.21 eV higher in r²SCAN+rVV10. The other methods didn't calculate it.", "The energies of leaving and removal are to the vacancy at the atom's own site. Adding the energy of healing gives them once its neighbours have moved."], "states": {"about": "All of these are r²SCAN+rVV10's, unless a key names another method. An atom's number is its place in the cell, and a bonded neighbour is any atom within about 1.3 times the sum of the covalent radii. Atoms' moments are Hirshfeld's. A slab's gap and edges are those of the whole thin slab at its k-points, surface states and underside included, so they aren't the material's own. Those points omit Γ, so they can overstate even the slab's gap, and serve only to compare states. Where a molecule has no bound empty level, its LUMO is a state of its box. The dipole is the whole cell's, and is positive where its positive end is on top. Numbers differ from state to state. Positions are those of the reacting atom, its ligands and their bonded neighbours, or of the atoms around a vacancy, with the vacuum along +z.", "each": [{"state": "the starting surface", "formula": "Pd₂₄Cl₄₈", "bonded_neighbours_Å": {"Pd15": "Cl58 2.31, Cl59 2.31, Cl60 2.31, Cl69 2.31"}, "bonds_that_tie_it_to_the_surface_Å": {"Pd15": [2.31, 2.31, 2.31, 2.31]}, "bader_charges_e": {"Pd15": 0.69}, "gap_eV": {"r²SCAN+rVV10": 1.17, "HSE06-D3(BJ)": 2.55}, "band_edges_from_the_vacuum_eV": {"r²SCAN+rVV10": {"highest_filled": -6.67, "lowest_empty": -5.5}, "HSE06-D3(BJ)": {"highest_filled": -7.51, "lowest_empty": -4.96}}, "dipole_e_Å": 0.0, "positions_Å": "Pd15 13.48 4.01 14.07; Cl58 12.97 1.76 14.23; Cl59 11.26 4.66 14.22; Cl60 13.98 6.27 14.00; Cl69 15.70 3.36 14.00"}, {"state": "the surface with 1 C₂H₅ on its Pd atom and 1 Cl fewer", "formula": "Pd₂₄C₂H₅Cl₄₇", "other_starts_relaxed_by_dft_lie_higher_by_eV": [0.0, 0.0, 0.0], "bonded_neighbours_Å": {"Pd15": "C72 2.00, Cl68 2.33, Cl58 2.33, Cl59 2.46"}, "bonds_that_tie_it_to_the_surface_Å": {"Pd15": [2.33, 2.33, 2.46]}, "ligands'_bonds_to_metal_atoms_Å": ["C₂H₅: C72–Pd15 2.00, C72–Pd22 2.46, H74–Pd22 1.75"], "rise_from_its_starting_place_Å": 0.02, "bader_charges_e": {"Pd15": 0.55, "C72": -0.11, "sum over the ligands": 0.0}, "gap_eV": {"r²SCAN+rVV10": 0.82, "HSE06-D3(BJ)": 2.12}, "dipole_e_Å": 0.12}, {"state": "the surface with 2 C₂H₅ on its Pd atom and 2 Cl fewer", "formula": "Pd₂₄C₄H₁₀Cl₄₆", "other_starts_relaxed_by_dft_lie_higher_by_eV": [0.0, 0.21, 0.4], "bonded_neighbours_Å": {"Pd15": "H81 1.79, C71 2.02, C78 2.46, Cl67 2.32, Cl57 2.48"}, "bonds_that_tie_it_to_the_surface_Å": {"Pd15": [2.32, 2.48]}, "ligands'_bonds_to_metal_atoms_Å": ["C₂H₅: C71–Pd15 2.02, H73–Pd17 1.79", "C₂H₅: C78–Pd15 2.46, C78–Pd17 2.01, H81–Pd15 1.79"], "rise_from_its_starting_place_Å": -0.03, "bader_charges_e": {"Pd15": 0.53, "C71": -0.12, "C78": -0.12, "sum over the ligands": -0.02}, "gap_eV": {"r²SCAN+rVV10": 0.9, "HSE06-D3(BJ)": 2.18}, "band_edges_from_the_vacuum_eV": {"r²SCAN+rVV10": {"highest_filled": -6.26, "lowest_empty": -5.37}, "HSE06-D3(BJ)": {"highest_filled": -7.03, "lowest_empty": -4.85}}, "dipole_e_Å": 0.11, "positions_Å": "Pd15 13.49 4.04 14.04; Pd17 11.79 6.89 14.06; Cl57 12.94 1.64 14.32; Cl67 15.69 3.34 14.13; C71 14.10 5.96 13.97; C72 14.53 6.49 15.31; H73 13.40 6.62 13.33; H74 14.93 5.95 13.25; H75 15.45 5.99 15.63; H76 13.78 6.37 16.09; H77 14.75 7.57 15.24; C78 11.24 4.98 14.33; C79 11.20 4.64 15.81; H80 10.24 4.88 13.88; H81 11.77 4.28 13.60; H82 10.40 5.20 16.29; H83 12.14 4.87 16.32; H84 11.01 3.57 15.95"}, {"state": "C₂H₆", "formula": "C₂H₆", "bonded_neighbours_Å": {"H1": "C2 1.09"}, "bader_charges_e": {"H1": -0.02, "C2": 0.06}}, {"state": "HCl", "formula": "HCl", "bonded_neighbours_Å": {"H1": "Cl2 1.28"}, "bader_charges_e": {"H1": 0.29, "Cl2": -0.29}}, {"state": "the surface without its Pd atom and 2 Cl", "formula": "Pd₂₃Cl₄₆", "other_starts_relaxed_by_dft_lie_higher_by_eV": [0.06, 0.14, 0.23, 0.41], "bonded_neighbours_Å": {"Cl57": "Pd16 2.24", "Cl66": "Pd21 2.24", "Pd16": "Cl57 2.24, Cl60 2.31, Cl59 2.38, Cl41 2.42", "Pd21": "Cl66 2.24, Cl65 2.31, Cl62 2.38, Cl40 2.42"}, "gap_eV": {"r²SCAN+rVV10": 0.56, "HSE06-D3(BJ)": 1.68}, "dipole_e_Å": -0.51, "positions_Å": "Pd16 12.09 7.14 13.87; Pd21 15.55 1.28 13.87; Cl57 14.22 6.67 14.40; Cl66 16.16 3.37 14.40"}, {"state": "Pd(C₂H₅)₂", "formula": "PdC₄H₁₀", "other_starts_relaxed_by_dft_lie_higher_by_eV": [0.05], "bonded_neighbours_Å": {"Pd1": "H7 1.95, H14 1.95, C2 2.00, C9 2.00, C3 2.36, C10 2.36"}, "bader_charges_e": {"Pd1": 0.23, "C2": -0.1, "C9": -0.1}, "homo_lumo_gap_eV": {"r²SCAN+rVV10": 3.8, "HSE06-D3(BJ)": 4.57}, "positions_Å": "Pd1 9.00 8.80 8.54; C2 10.38 8.46 7.13; C3 10.91 9.81 7.56; H4 11.04 7.61 7.35; H5 9.99 8.41 6.12; H6 11.90 9.78 8.00; H7 10.28 10.27 8.40; H8 10.86 10.56 6.78; C9 7.63 7.38 8.79; C10 7.10 8.32 9.85; H11 8.02 6.43 9.16; H12 6.97 7.23 7.94; H13 6.10 8.70 9.65; H14 7.73 9.27 9.94; H15 7.14 7.91 10.86"}, {"state": "PdCl₂", "formula": "PdCl₂", "other_starts_relaxed_by_dft_lie_higher_by_eV": [0.21], "bonded_neighbours_Å": {"Pd1": "Cl2 2.18, Cl3 2.18"}, "bader_charges_e": {"Pd1": 0.68, "Cl3": -0.34}, "moments_muB": {"molecule": 2.0, "Pd1": 1.11, "Cl2": 0.44, "Cl3": 0.44}}, {"state": "the surface without its Pd atom and 2 Cl, with its other metal atoms free to change sites", "formula": "Pd₂₃Cl₄₆", "other_starts_relaxed_by_dft_lie_higher_by_eV": [0.2], "bonded_neighbours_Å": {"Pd7": "Cl54 2.34, Cl42 2.34, Cl66 2.35, Cl57 2.35", "Cl66": "Pd21 2.31, Pd7 2.35", "Cl57": "Pd16 2.31, Pd7 2.35", "Pd21": "Cl66 2.31, Cl40 2.32, Cl62 2.32, Cl65 2.35", "Pd16": "Cl57 2.31, Cl41 2.32, Cl59 2.32, Cl60 2.35"}, "gap_eV": {"r²SCAN+rVV10": 1.15, "HSE06-D3(BJ)": 2.52}, "dipole_e_Å": -0.06}]}, "run_times": ["r²SCAN+rVV10 relaxation in our DFT code, with the learned potential PET-MAD choosing the steps, 16 runs (69 to 84 atoms): 73 to 446 s each on 16 vCPUs (AMD EPYC, Intel Xeon).", "r²SCAN+rVV10 single point in our DFT code, with a search for lower electronic states, 16 runs (69 to 84 atoms): 281 to 1,464 s each on 16 vCPUs (AMD EPYC, Intel Xeon, Intel Xeon 6975P-C).", "search for low forms with the learned potential PET-MAD and D3(BJ), 7 runs (69 to 84 atoms): 724 to 2,567 s each on 16 vCPUs (AMD EPYC, Intel Xeon).", "search for low forms with the learned potential PET-MAD and D3(BJ) (72 atoms): 935 s on 32 vCPUs (AMD EPYC).", "rev-vdW-DF2 single point in our DFT code, with a search for lower electronic states, 5 runs (69 to 84 atoms): 170 to 423 s each on 16 vCPUs (AMD EPYC, Intel Xeon, Intel Xeon 6975P-C).", "RPBE single point in our DFT code, with a search for lower electronic states, 5 runs (69 to 84 atoms): 154 to 482 s each on 16 vCPUs (AMD EPYC, Intel Xeon, Intel Xeon 6975P-C).", "HSE06-D3(BJ) single point in our DFT code, with a search for lower electronic states, 2 runs (69 to 72 atoms): 30 to 31 s each on one H200.", "HSE06-D3(BJ) single point in our DFT code, with a search for lower electronic states, 3 runs (69 to 84 atoms): 39 to 82 s each on one H100.", "search for a molecule's low forms with the learned potential OrbMol-v2, 4 runs (2 to 15 atoms): 9 to 84 s each on 8 vCPUs (AMD EPYC, Intel Xeon).", "r²SCAN+rVV10 relaxation of a molecule in our DFT code, with the learned potential OrbMol-v2 choosing the steps, 6 runs (2 to 15 atoms): 13 to 108 s each on 16 vCPUs (AMD EPYC, Intel Xeon).", "r²SCAN+rVV10 single point of a molecule in our DFT code, with a search for lower electronic states, 6 runs (2 to 15 atoms): 37 to 214 s each on 8 vCPUs (AMD EPYC, Intel Xeon).", "rev-vdW-DF2 single point of a molecule in our DFT code, with a search for lower electronic states, 4 runs (2 to 15 atoms): 21 to 57 s each on 8 vCPUs (AMD EPYC, Intel Xeon).", "RPBE single point of a molecule in our DFT code, with a search for lower electronic states, 4 runs (2 to 15 atoms): 9 to 41 s each on 8 vCPUs (AMD EPYC, Intel Xeon).", "HSE06-D3(BJ) single point of a molecule in our DFT code, with a search for lower electronic states, 2 runs (2 to 8 atoms): 17 to 24 s each on 8 vCPUs (AMD EPYC).", "ωB97M-V single point of a molecule in our DFT code, with a search for lower electronic states, 2 runs (2 to 8 atoms): 60 to 65 s each on 8 vCPUs (AMD EPYC).", "HSE06-D3(BJ) single point of a molecule in our DFT code, with a search for lower electronic states (15 atoms): 11 s on one H100.", "ωB97M-V single point of a molecule in our DFT code, with a search for lower electronic states (15 atoms): 19 s on one H100.", "HSE06-D3(BJ) single point of a molecule in our DFT code, with a search for lower electronic states (3 atoms): 18 s on one H200.", "ωB97M-V single point of a molecule in our DFT code, with a search for lower electronic states (3 atoms): 37 s on one H200.", "r²SCAN+rVV10 single point of the bulk crystal in our DFT code, with a search for lower electronic states (6 atoms): 10 s on 16 vCPUs (AMD EPYC).", "rev-vdW-DF2 single point of the bulk crystal in our DFT code, with a search for lower electronic states (6 atoms): 7 s on 16 vCPUs (AMD EPYC).", "RPBE single point of the bulk crystal in our DFT code, with a search for lower electronic states (6 atoms): 5 s on 16 vCPUs (AMD EPYC).", "HSE06-D3(BJ) single point of the bulk crystal in our DFT code, with a search for lower electronic states (6 atoms): 12 s on one H200."]}